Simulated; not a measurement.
{"formula": "Y4Zr", "space_group": "I4/m", "property": "relaxed structure and formation energy", "method": {"name": "r²SCAN", "program": "dft", "known_error": "On alloys and other crystals with few anions or none in our tests, it missed measured formation enthalpies by 0.05 eV per atom and volumes by 1.5% on average. Its competing phases and elements may have used any of our builds. Put on one zero, their energies agreed within 0.13 meV per atom in nine of ten, but about one magnetic run in fifty ended in another state."}, "notes": ["A learned potential took the relaxation's first steps, and DFT finished it. No distortion of lower symmetry was looked for, except any that an order of spins or orbitals brings, so the crystal may be unstable against one.", "The hull is built from a list of measured and predicted phases of these elements, in the same method. Most of those were relaxed by a learned potential and then loosely by DFT, which in a few left the potential's cell as it was.", "In our tests the cohesive energies of 22 transition metals missed by 0.4 eV per atom on average, and a compound carries its elements' errors in proportion.", "The states at the Fermi level are averaged over about 0.1 eV.", "The formation energy is relative to hcp Y (ferromagnetic in r²SCAN, unlike the real metal; the moments lower that metal by about 40 meV per Y atom) and ω-Zr (lower in r²SCAN than its usual form).", "Our list of phases has no other structure of this formula, so none was compared."], "caution": "Some of these results are doubtful; see the notes after them.", "structure": {"cell": {"a": 7.855, "c": 4.981}, "sites": [["Y", "8h", 0.2063, 0.3965, 0], ["Zr", "2a", 0, 0, 0]], "relaxed_in": "r²SCAN", "before_relaxation": {"source": "a calculated one from the Alexandria database", "space_group": "I4/m", "cell": {"a": 7.822, "c": 4.889}, "sites": [["Y", "8h", 0.2074, 0.3967, 0], ["Zr", "2a", 0, 0, 0]]}}, "values": {"formation_energy_eV_per_atom": 0.136, "energy_above_hull_meV_per_atom": 136, "cohesive_energy_eV_per_atom": 4.3, "band_gap_eV": 0.0, "states_at_fermi_level_per_eV_per_atom": 1.03, "unenhanced_sommerfeld_coefficient_mJ_per_K2_per_mol_of_atoms": 2.43, "density_g_per_cm3": 4.83, "volume_Å3_per_atom": 30.74, "magnetic_order": "ferromagnetic", "kind_of_order_is_decided_in_this_method": true, "net_moment_μB_per_formula_unit": 0.13, "dimensions_of_bonding": 3, "is_polar": false, "nearest_neighbours_Å": {"Y–Y": 3.46, "Y–Zr": 3.49}, "neighbours": {"Y": "9 Y (4 at 3.46, 4 at 3.57 and 1 at 3.63 Å) and 3 Zr (2 at 3.49 and 1 at 3.51 Å) [cuboctahedron]", "Zr": "12 Y (8 at 3.49 and 4 at 3.51 Å) [cuboctahedron]"}, "lowest_mixture_of_other_formulas": [{"formula": "Y", "share_of_atoms": 0.8}, {"formula": "Zr", "share_of_atoms": 0.2}], "energy_above_that_mixture_meV_per_atom": 136}, "notes_on_the_results": {"notes": ["DFT often gives a metal weak moments that the real one lacks, so this one's may not be real.", "Relaxing the crystal in its magnetic order failed or led to another order, so its structure is not its own minimum.", "A distortion to a lower symmetry strains the crystal by up to 1.2% and shifts atoms by up to 0.05 Å, which is averaged out in the structure that is given."]}, "run_times": {"relaxation_and_ground_state": ["The learned potential PET-MAD, first guess at the structure, which DFT may not use (5 atoms): 13 s on 4 vCPUs (AMD EPYC).", "r²SCAN single point, 7 runs: from 6 s (5 atoms, 256 k-points, light settings) to 27 s (5 atoms, 640 k-points, spin-polarised) on 4 vCPUs (AMD EPYC), summing to 1.7 min.", "r²SCAN single point, 8 runs (spin-polarised): from 12 s (10 atoms, 128 k-points, light settings) to 1.8 min (20 atoms, 160 k-points) on 16 vCPUs (AMD EPYC), summing to 5.7 min.", "r²SCAN relaxation, 6 runs (spin-polarised): from 12 s (5 atoms, 256 k-points, 5 steps) to 1.9 min (20 atoms, 80 k-points, 7 steps) on 16 vCPUs (AMD EPYC), summing to 8.2 min.", "r²SCAN relaxation (5 atoms, 256 k-points, 4 steps): 11 s on 4 vCPUs (AMD EPYC).", "r²SCAN single point with band energies (20 atoms, 160 k-points, bands at 157 k-points, spin-polarised): 2.6 min on 16 vCPUs (AMD EPYC).", "Together these used 4.5 vCPU-hours."]}}